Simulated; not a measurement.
{"step": "AlCl2* → AlCl* + Cl*", "face": "Rh(211)", "about": "Part of a network of reactions for the thermal atomic layer deposition of Rh on itself. The slab was cut from the crystal at rev-vdW-DF2's lattice (a = 3.811 Å), and is 8.4 Å thick, with its lowest 50% of atoms held. It has (111) terraces three atoms wide, between (100) steps. In rev-vdW-DF2's tests of this slab with Cl, CO and an adatom, a finer k-mesh than the energies' moved an energy of adsorption by up to 0.02 eV (1.3%), a wider cell (where the site was the same) by 0.006 eV (0.4%), and more held layers by 0.03 eV (1.7%), where the percentages are of those energies' mean size. The clean slab has no moment in rev-vdW-DF2, but r²SCAN+rVV10 has a magnetic state that is 2 meV an atom lower, which isn't used.", "method": "Plane-wave PAW DFT in our DFT code. rev-vdW-DF2 made the structures and vibrations, from starts that learned potentials proposed, and r²SCAN+rVV10, optB88-vdW and RPBE are single points on those structures. optB88-vdW is close kin to rev-vdW-DF2, so their agreement shows little, and RPBE has no dispersion, so it binds large fragments too weakly. A star marks what is adsorbed. Each fragment is alone in its cell on a clean face, where a film that grows is crowded and rough. Energies are electronic, with no zero-point energy unless they say so. The slab is Rh72, with its lowest 36 atoms held, in a cell of 1.07 nm² by 25 Å, with a dipole correction. Its k-mesh is 2×2 shifted for structures and 3×3 for energies, which are extrapolated from a Gaussian smearing of 0.2 eV. Each energy had a search for lower electronic states. rev-vdW-DF2's also tested for a magnet, and the other methods have spin only where it found one. Wavenumbers are with the slab held still, so by the reduced mass the stretch of a bond to one of its atoms is too low, by up to about half where that atom is much the lighter. Reactants and products are each at their lowest found, and apart, from runs that aren't among those timed here. Atoms count as bonded within 1.22 times the sum of their covalent radii plus 0.1 Å, and hollows of different stacking aren't told apart.", "search": "The learned potential PET-MAD began 18 scans and 40 guesses with the bonds half made, and refined the lowest, which it also tried at 24 other places. Another learned potential climbed from 32 copies of the lowest tops. DFT tried 3 of the lowest paths, and a lower one may exist. Moves between sites and conformers are taken to be faster than the step. One calculator jumped between all these structures, which is the likely cause of any warning on its trajectory's energy.", "known_errors": ["Against 15 barriers of small molecules on Ru, Rh, Ir and NiAl, derived from measurements (three are those of functionals that match molecular beams, one of them RPBE), the mean absolute error was 0.41 eV (46% of the mean size) in rev-vdW-DF2, 0.50 (55%) in r²SCAN+rVV10, 0.35 (39%) in optB88-vdW and 0.16 (18%) in RPBE. On average rev-vdW-DF2 put the 7 from the gas 0.56 eV (77%) too low, the 5 splittings on the surface 0.29 eV (31%) too low and the 3 recombinations 0.28 eV (22%) too high. In rev-vdW-DF2, 29 differences between them of over 0.2 eV (0.87 on average) were 58% off, and 86% had the right sign. So rev-vdW-DF2 missed our pass mark (0.2 eV and 25%, with differences under 50% off and 85% right in sign). RPBE met it. Trends between faces are barely tested. No measured case had a halogen, a precursor or a large ligand, or was on Mo or a silicide.", "In all 26 whole reactions that were checked against tabulated enthalpies (of metal halides, carbonyls and RuO₄), all four methods put the way from the gaseous precursor to the film too far uphill, by a mean 1.6 to 1.9 eV a molecule (47% to 57% of the mean size). Their spread doesn't show this error, and how it's shared among the steps is unknown.", "A random 162 steps were searched again on PET-MAD alone, about three times as hard and from another seed. In rev-vdW-DF2 its top was over 0.1 eV lower (about 14% of a typical barrier) in 24, and that much higher in 11. Only 10 of the lower ones were converged saddles that lead to the products, and those were at most 0.5 eV lower.", "As a test of the program alone, VASP made r²SCAN+rVV10 single points on the same structures for 1099 steps of smaller fragments without spin. Its barriers differed from our DFT code's by a mean 0.004 eV (0.6% of their mean size), and by at most 0.03."], "outcome": "The top is a saddle that was converged on DFT's forces, with a negative curvature along its mode. DFT relaxations from its two sides gave the structures before and after it. Those could stop at 0.05 eV/Å, so either may be a shelf and no true minimum.", "top_above_the_reactants_eV": {"rev-vdW-DF2": 0.01, "r²SCAN+rVV10": 0.07, "optB88-vdW": 0.01, "RPBE": -0.07, "range": "0.14 eV, of values near zero (0.06 eV without RPBE)"}, "reaction_energy_eV": {"rev-vdW-DF2": -0.39, "r²SCAN+rVV10": -0.34, "optB88-vdW": -0.41, "RPBE": -0.59, "range": "0.25 eV, 58% of their mean size (0.07 eV without RPBE)", "signs": "agree"}, "rates": {"about": "By transition-state theory, at kT/h over the highest in free energy of the top and the two sides, with no tunnelling, diffusion or count of equivalent paths. Where two fragments meet, a constant is per site, and is to be multiplied by both coverages. The adsorbate's atoms vibrate harmonically on a rigid slab, with imaginary modes and those under 50 cm⁻¹ raised to that, which understates the entropy of what is loosely bound.", "°C": [200, 300, 400], "forward": {"rev-vdW-DF2_zero_point_change_to_the_top_eV": 0.0, "rev-vdW-DF2_prefactor_over_the_top_at_300_°C_per_s": "2.1e+12", "log10_rate_constant_per_s": {"rev-vdW-DF2": [12.2, 12.2, 12.3], "r²SCAN+rVV10": [11.7, 11.8, 11.9], "optB88-vdW": [12.3, 12.3, 12.3], "RPBE": [13.0, 13.0, 12.9], "range": [1.3, 1.2, 1.0], "range_without_RPBE": [0.6, 0.5, 0.4]}}, "backward": {"rev-vdW-DF2_zero_point_change_to_the_top_eV": 0.0, "rev-vdW-DF2_prefactor_over_the_top_at_300_°C_per_s": "1.1e+12", "log10_rate_constant_per_s": {"rev-vdW-DF2": [7.8, 8.5, 9.0], "r²SCAN+rVV10": [7.8, 8.5, 9.1], "optB88-vdW": [7.6, 8.4, 8.9], "RPBE": [6.4, 7.6, 8.2], "range": [1.4, 0.9, 0.9], "range_without_RPBE": [0.2, 0.1, 0.2]}}}, "in_rev-vdW-DF2": {"apart": {"AlCl2*": "Al to 5 Rh; Cl to 1 Rh; Cl to 2 Rh", "AlCl*": "Al to 5 Rh", "Cl*": "Cl to 2 Rh"}, "along_the_path": {"before": {"eV_against_the_top_on_the_structures_mesh": -0.01, "parting_Al1–Cl3_Å": 2.42, "bonded": "Al to 5 Rh; Cl to 1 Rh; Cl to 2 Rh"}, "top": {"eV_against_the_top_on_the_structures_mesh": 0.0, "parting_Al1–Cl3_Å": 2.64, "bonded": "Al to 5 Rh; Cl to 2 Rh"}, "after": {"eV_against_the_top_on_the_structures_mesh": -0.08, "parting_Al1–Cl3_Å": 3.56, "bonded": "Al to 5 Rh; Cl to 3 Rh"}}, "at_the_top": {"bonds_to_the_slab_Å": {"Al1–Rh(s)": [2.51, 2.51, 2.61, 2.61, 2.74], "Cl3–Rh(s)": [2.44, 2.44]}, "own_bonds_Å": {"Al1–Cl2": 2.13, "Al1–Cl3": 2.64}, "bader_charge_e": 0.77, "bader_charges_e": {"Al1": 2.02, "Cl2": -0.77, "Cl3": -0.48}, "work_function_eV": {"clean": 5.15, "with_it": 5.49}, "d_band_centre_of_the_bonded_atoms_when_clean_eV": -1.76, "largest_move_of_a_slab_atom_Å": 0.06, "wavenumbers_cm-1": "26i 50 82 134 158 174 206 255 501", "structure_Å": "Al1 0.00 0.00 0.71; Cl2 0.82 1.01 2.41; Cl3 -1.44 -1.76 2.06; Rh(s) -0.97 0.98 -1.38; Rh(s) 1.16 -0.76 -1.38; Rh(s) 1.49 1.83 -0.68; Rh(s) -2.41 -0.77 0.05; Rh(s) -0.27 -2.51 0.05"}}, "notes": ["In RPBE the top lies below the reactants or the products, so the barrier is only the rise to the higher of those."], "run_times": ["a search for a fragment's poses with the learned potential PET-MAD (75 atoms): 400 s on 16 vCPUs (AMD EPYC).", "a search for a step's saddles with the learned potential PET-MAD (75 atoms): 1,416 s on 16 vCPUs (Intel Xeon).", "rev-vdW-DF2 search for a saddle and its ends in our DFT code, with the learned potential PET-MAD choosing the steps (75 atoms): 693 s on 16 vCPUs (AMD EPYC).", "rev-vdW-DF2 relaxation of a slab in our DFT code (72 atoms): 34 s on 16 vCPUs (AMD EPYC).", "rev-vdW-DF2 single point on a slab in our DFT code, with a search for lower electronic states, 3 runs (72 to 75 atoms): 25 to 423 s each on 16 vCPUs (AMD EPYC).", "r²SCAN+rVV10 single point on a slab in our DFT code, with a search for lower electronic states, 2 runs (72 to 75 atoms): 122 to 205 s each on 16 vCPUs (AMD EPYC).", "optB88-vdW single point on a slab in our DFT code, with a search for lower electronic states, 2 runs (72 to 75 atoms): 38 to 59 s each on 16 vCPUs (AMD EPYC).", "RPBE single point on a slab in our DFT code, with a search for lower electronic states, 2 runs (72 to 75 atoms): 29 to 57 s each on 16 vCPUs (AMD EPYC).", "searches for saddles and their ends with a learned potential, and not DFT (75 atoms): 26 s on one shared H100.", "rev-vdW-DF2 force constants of an adsorbate by finite differences in our DFT code (75 atoms): 434 s on 16 vCPUs (Intel Xeon)."]}